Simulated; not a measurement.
{"series": "A free film of a compound in the phase polar orthorhombic (Pca2₁) with (110) faces, 8 layers of cations thick, at its crystal's own lattice, with 1 × (3 O replaced by 2 N) on each face of the cell", "what_changes": "the compound", "about": "These values are gathered from the members' own records, and the series may have further members that aren't given here. A pair of members is compared in the methods that have both. The methods disagree on it if two put it in opposite orders, each by more than any stated margin, and it's otherwise too close to tell if one is within that margin. Signs are counted likewise. A percentage is null where the mean size is within the margin. Agreement between methods doesn't show that they're right.", "quantities": [{"quantity": "the mean surface energy of its two faces, against free NH3 and H2O at 0 K, in J/m²", "methods_and_checks": ["Single points, in VASP unless another code is named, on r²SCAN+rVV10 structures that the learned potential PET-MAD searched, at 0 K with static nuclei. One-shot HSE06 is HSE06's energy and levels on r²SCAN+rVV10's orbitals, without self-consistency. It hasn't been checked against measurements. A search with twice the effort, from another seed, found a lower form, by over 0.02 J/m², in 3 of 34 films with an ending or moved ions that keep their phase. The largest gain was 0.09 J/m², or 8% of their mean surface energy. The records give the forms so found, but a film with no such start may have missed as much."], "members": [{"member": "HfO2", "r²SCAN+rVV10": 4.134, "r²SCAN": 3.837, "PBEsol": 3.504, "LDA": 3.886, "one-shot HSE06": 3.489, "HSE06": 3.481}, {"member": "ZrO2", "r²SCAN+rVV10": 3.861, "r²SCAN": 3.581, "PBEsol": 3.259, "LDA": 3.659, "one-shot HSE06": 3.275, "HSE06": 3.277}, {"member": "Hf0.5Zr0.5O2", "r²SCAN+rVV10": 3.973, "r²SCAN": 3.683, "PBEsol": 3.365, "LDA": 3.757, "one-shot HSE06": 3.36, "HSE06": 3.356}], "agreement": {"margin": 0.02, "all methods": {"on_each_member's_sign": {"agree": 3, "disagree": 0}, "on_each_pair's_order": {"agree": 3, "disagree": 0}}, "r²SCAN against r²SCAN+rVV10": {"on_each_member's_sign": {"agree": 3, "disagree": 0}, "on_each_pair's_order": {"agree": 3, "disagree": 0}, "mean_difference": -0.289, "mean_absolute_difference_as_percent_of_the_mean_size": 7.2, "mean_absolute_difference_in_changes_between_members_as_percent_of_their_mean_size": 6.2}, "PBEsol against r²SCAN+rVV10": {"on_each_member's_sign": {"agree": 3, "disagree": 0}, "on_each_pair's_order": {"agree": 3, "disagree": 0}, "mean_difference": -0.613, "mean_absolute_difference_as_percent_of_the_mean_size": 15.4, "mean_absolute_difference_in_changes_between_members_as_percent_of_their_mean_size": 10.3}, "LDA against r²SCAN+rVV10": {"on_each_member's_sign": {"agree": 3, "disagree": 0}, "on_each_pair's_order": {"agree": 3, "disagree": 0}, "mean_difference": -0.222, "mean_absolute_difference_as_percent_of_the_mean_size": 5.6, "mean_absolute_difference_in_changes_between_members_as_percent_of_their_mean_size": 16.8}, "one-shot HSE06 against r²SCAN+rVV10": {"on_each_member's_sign": {"agree": 3, "disagree": 0}, "on_each_pair's_order": {"agree": 3, "disagree": 0}, "mean_difference": -0.615, "mean_absolute_difference_as_percent_of_the_mean_size": 15.4, "mean_absolute_difference_in_changes_between_members_as_percent_of_their_mean_size": 21.6}, "HSE06 against r²SCAN+rVV10": {"on_each_member's_sign": {"agree": 3, "disagree": 0}, "on_each_pair's_order": {"agree": 3, "disagree": 0}, "mean_difference": -0.618, "mean_absolute_difference_as_percent_of_the_mean_size": 15.5, "mean_absolute_difference_in_changes_between_members_as_percent_of_their_mean_size": 25.3}}}, {"quantity": "the film's energy over the compound's usual crystal, against free NH3 and H2O at 0 K, in meV per cation", "methods_and_checks": ["Single points, in VASP unless another code is named, on r²SCAN+rVV10 structures that the learned potential PET-MAD searched, at 0 K with static nuclei. One-shot HSE06 is HSE06's energy and levels on r²SCAN+rVV10's orbitals, without self-consistency. It hasn't been checked against measurements. A search with twice the effort, from another seed, found a lower form, by over 0.02 J/m², in 3 of 34 films with an ending or moved ions that keep their phase. The largest gain was 0.09 J/m², or 8% of their mean surface energy. The records give the forms so found, but a film with no such start may have missed as much."], "members": [{"member": "HfO2", "r²SCAN+rVV10": 1221.4, "r²SCAN": 1153.9, "PBEsol": 1057.5, "LDA": 1154.7, "one-shot HSE06": 1065.1, "HSE06": 1063.2}, {"member": "ZrO2", "r²SCAN+rVV10": 1154.4, "r²SCAN": 1088.4, "PBEsol": 997.5, "LDA": 1101.1, "one-shot HSE06": 1012.0, "HSE06": 1012.8}, {"member": "Hf0.5Zr0.5O2", "r²SCAN+rVV10": 1180.3, "r²SCAN": 1113.2, "PBEsol": 1022.4, "LDA": 1122.9, "one-shot HSE06": 1031.9, "HSE06": 1031.0}], "agreement": {"margin": 3.0, "all methods": {"on_each_member's_sign": {"agree": 3, "disagree": 0}, "on_each_pair's_order": {"agree": 3, "disagree": 0}}, "r²SCAN against r²SCAN+rVV10": {"on_each_member's_sign": {"agree": 3, "disagree": 0}, "on_each_pair's_order": {"agree": 3, "disagree": 0}, "mean_difference": -66.9, "mean_absolute_difference_as_percent_of_the_mean_size": 5.6, "mean_absolute_difference_in_changes_between_members_as_percent_of_their_mean_size": 2.2}, "PBEsol against r²SCAN+rVV10": {"on_each_member's_sign": {"agree": 3, "disagree": 0}, "on_each_pair's_order": {"agree": 3, "disagree": 0}, "mean_difference": -160.0, "mean_absolute_difference_as_percent_of_the_mean_size": 13.5, "mean_absolute_difference_in_changes_between_members_as_percent_of_their_mean_size": 10.4}, "LDA against r²SCAN+rVV10": {"on_each_member's_sign": {"agree": 3, "disagree": 0}, "on_each_pair's_order": {"agree": 3, "disagree": 0}, "mean_difference": -59.1, "mean_absolute_difference_as_percent_of_the_mean_size": 5.0, "mean_absolute_difference_in_changes_between_members_as_percent_of_their_mean_size": 20.0}, "one-shot HSE06 against r²SCAN+rVV10": {"on_each_member's_sign": {"agree": 3, "disagree": 0}, "on_each_pair's_order": {"agree": 3, "disagree": 0}, "mean_difference": -149.0, "mean_absolute_difference_as_percent_of_the_mean_size": 12.6, "mean_absolute_difference_in_changes_between_members_as_percent_of_their_mean_size": 20.7}, "HSE06 against r²SCAN+rVV10": {"on_each_member's_sign": {"agree": 3, "disagree": 0}, "on_each_pair's_order": {"agree": 3, "disagree": 0}, "mean_difference": -150.0, "mean_absolute_difference_as_percent_of_the_mean_size": 12.6, "mean_absolute_difference_in_changes_between_members_as_percent_of_their_mean_size": 24.8}}}, {"quantity": "the film's gap, in eV", "methods_and_checks": ["Single points, in VASP unless another code is named, on r²SCAN+rVV10 structures that the learned potential PET-MAD searched, at 0 K with static nuclei. One-shot HSE06 is HSE06's energy and levels on r²SCAN+rVV10's orbitals, without self-consistency. The crystals' ionisation energies in HSE06, one-shot or self-consistent, against 9 from photoemission on oxides and GaN: 7% off on average (our mark is 10%), and 3 are too large in size; the changes between them are 71% off (mark 50%), and 24 of 27 go the right way. This missed our marks. A search with twice the effort, from another seed, found a lower form, by over 0.02 J/m², in 3 of 34 films with an ending or moved ions that keep their phase. The largest gain was 0.09 J/m², or 8% of their mean surface energy. The records give the forms so found, but a film with no such start may have missed as much. One-shot gaps are wider than self-consistent ones by 10% in TiO2, 32% in CeO2, and within 5% of them in our other compounds that had both."], "members": [{"member": "HfO2", "r²SCAN+rVV10": 3.77, "one-shot HSE06": 4.65, "HSE06": 4.54}, {"member": "ZrO2", "r²SCAN+rVV10": 3.87, "one-shot HSE06": 4.71, "HSE06": 4.58}, {"member": "Hf0.5Zr0.5O2", "r²SCAN+rVV10": 3.47, "one-shot HSE06": 4.43, "HSE06": 4.33}], "agreement": {"margin": 0.05, "all methods": {"on_each_member's_sign": {"agree": 3, "disagree": 0}, "on_each_pair's_order": {"agree": 2, "disagree": 0, "too_close_to_tell": 1}}, "one-shot HSE06 against r²SCAN+rVV10": {"on_each_member's_sign": {"agree": 3, "disagree": 0}, "on_each_pair's_order": {"agree": 3, "disagree": 0}, "mean_difference": 0.893, "mean_absolute_difference_as_percent_of_the_mean_size": 24.1, "mean_absolute_difference_in_changes_between_members_as_percent_of_their_mean_size": 30.0}, "HSE06 against r²SCAN+rVV10": {"on_each_member's_sign": {"agree": 3, "disagree": 0}, "on_each_pair's_order": {"agree": 2, "disagree": 0, "too_close_to_tell": 1}, "mean_difference": 0.78, "mean_absolute_difference_as_percent_of_the_mean_size": 21.1, "mean_absolute_difference_in_changes_between_members_as_percent_of_their_mean_size": 37.5}}}, {"quantity": "the crystal's ionisation energy through the film's faces, as their mean, in eV", "methods_and_checks": ["Single points, in VASP unless another code is named, on r²SCAN+rVV10 structures that the learned potential PET-MAD searched, at 0 K with static nuclei. One-shot HSE06 is HSE06's energy and levels on r²SCAN+rVV10's orbitals, without self-consistency. The crystals' ionisation energies in HSE06, one-shot or self-consistent, against 9 from photoemission on oxides and GaN: 7% off on average (our mark is 10%), and 3 are too large in size; the changes between them are 71% off (mark 50%), and 24 of 27 go the right way. This missed our marks. A search with twice the effort, from another seed, found a lower form, by over 0.02 J/m², in 3 of 34 films with an ending or moved ions that keep their phase. The largest gain was 0.09 J/m², or 8% of their mean surface energy. The records give the forms so found, but a film with no such start may have missed as much. One-shot gaps are wider than self-consistent ones by 10% in TiO2, 32% in CeO2, and within 5% of them in our other compounds that had both."], "members": [{"member": "HfO2", "r²SCAN+rVV10": 6.11, "one-shot HSE06": 6.87, "HSE06": 6.75}, {"member": "ZrO2", "r²SCAN+rVV10": 5.56, "one-shot HSE06": 6.31, "HSE06": 6.17}, {"member": "Hf0.5Zr0.5O2", "r²SCAN+rVV10": 5.84, "one-shot HSE06": 6.6, "HSE06": 6.47}], "agreement": {"margin": 0.05, "all methods": {"on_each_member's_sign": {"agree": 3, "disagree": 0}, "on_each_pair's_order": {"agree": 3, "disagree": 0}}, "one-shot HSE06 against r²SCAN+rVV10": {"on_each_member's_sign": {"agree": 3, "disagree": 0}, "on_each_pair's_order": {"agree": 3, "disagree": 0}, "mean_difference": 0.757, "mean_absolute_difference_as_percent_of_the_mean_size": 13.0, "mean_absolute_difference_in_changes_between_members_as_percent_of_their_mean_size": 1.8}, "HSE06 against r²SCAN+rVV10": {"on_each_member's_sign": {"agree": 3, "disagree": 0}, "on_each_pair's_order": {"agree": 3, "disagree": 0}, "mean_difference": 0.627, "mean_absolute_difference_as_percent_of_the_mean_size": 10.7, "mean_absolute_difference_in_changes_between_members_as_percent_of_their_mean_size": 5.5}}}, {"quantity": "the energy of the change from the bare film, against free NH3 and H2O at 0 K, in eV for each (3 O replaced by 2 N)", "methods_and_checks": ["Single points, in VASP unless another code is named, on r²SCAN+rVV10 structures that the learned potential PET-MAD searched, at 0 K with static nuclei. One-shot HSE06 is HSE06's energy and levels on r²SCAN+rVV10's orbitals, without self-consistency. It hasn't been checked against measurements. A search with twice the effort, from another seed, found a lower form, by over 0.02 J/m², in 3 of 34 films with an ending or moved ions that keep their phase. The largest gain was 0.09 J/m², or 8% of their mean surface energy. The records give the forms so found, but a film with no such start may have missed as much."], "members": [{"member": "HfO2", "r²SCAN+rVV10": 4.691, "r²SCAN": 4.587, "PBEsol": 4.149, "LDA": 4.583, "one-shot HSE06": 4.138, "HSE06": 4.135}, {"member": "ZrO2", "r²SCAN+rVV10": 4.584, "r²SCAN": 4.471, "PBEsol": 4.02, "LDA": 4.492, "one-shot HSE06": 4.044, "HSE06": 4.053}, {"member": "Hf0.5Zr0.5O2", "r²SCAN+rVV10": 4.618, "r²SCAN": 4.505, "PBEsol": 4.077, "LDA": 4.533, "one-shot HSE06": 4.062, "HSE06": 4.059}], "agreement": {"margin": 0.03, "all methods": {"on_each_member's_sign": {"agree": 3, "disagree": 0}, "on_each_pair's_order": {"agree": 2, "disagree": 0, "too_close_to_tell": 1}}, "r²SCAN against r²SCAN+rVV10": {"on_each_member's_sign": {"agree": 3, "disagree": 0}, "on_each_pair's_order": {"agree": 3, "disagree": 0}, "mean_difference": -0.11, "mean_absolute_difference_as_percent_of_the_mean_size": 2.4, "mean_absolute_difference_in_changes_between_members_as_percent_of_their_mean_size": 8.4}, "PBEsol against r²SCAN+rVV10": {"on_each_member's_sign": {"agree": 3, "disagree": 0}, "on_each_pair's_order": {"agree": 3, "disagree": 0}, "mean_difference": -0.549, "mean_absolute_difference_as_percent_of_the_mean_size": 11.9, "mean_absolute_difference_in_changes_between_members_as_percent_of_their_mean_size": 21.5}, "LDA against r²SCAN+rVV10": {"on_each_member's_sign": {"agree": 3, "disagree": 0}, "on_each_pair's_order": {"agree": 3, "disagree": 0}, "mean_difference": -0.095, "mean_absolute_difference_as_percent_of_the_mean_size": 2.1, "mean_absolute_difference_in_changes_between_members_as_percent_of_their_mean_size": 21.5}, "one-shot HSE06 against r²SCAN+rVV10": {"on_each_member's_sign": {"agree": 3, "disagree": 0}, "on_each_pair's_order": {"agree": 2, "disagree": 0, "too_close_to_tell": 1}, "mean_difference": -0.55, "mean_absolute_difference_as_percent_of_the_mean_size": 11.9, "mean_absolute_difference_in_changes_between_members_as_percent_of_their_mean_size": 15.0}, "HSE06 against r²SCAN+rVV10": {"on_each_member's_sign": {"agree": 3, "disagree": 0}, "on_each_pair's_order": {"agree": 2, "disagree": 0, "too_close_to_tell": 1}, "mean_difference": -0.549, "mean_absolute_difference_as_percent_of_the_mean_size": 11.8, "mean_absolute_difference_in_changes_between_members_as_percent_of_their_mean_size": 26.2}}}, {"quantity": "the mean surface stress, in N/m", "methods_and_checks": ["Single points, in VASP unless another code is named, on r²SCAN+rVV10 structures that the learned potential PET-MAD searched, at 0 K with static nuclei. One-shot HSE06 is HSE06's energy and levels on r²SCAN+rVV10's orbitals, without self-consistency. It hasn't been checked against measurements. A search with twice the effort, from another seed, found a lower form, by over 0.02 J/m², in 3 of 34 films with an ending or moved ions that keep their phase. The largest gain was 0.09 J/m², or 8% of their mean surface energy. The records give the forms so found, but a film with no such start may have missed as much."], "members": [{"member": "HfO2", "r²SCAN+rVV10": 0.03}, {"member": "ZrO2", "r²SCAN+rVV10": -0.16}, {"member": "Hf0.5Zr0.5O2", "r²SCAN+rVV10": -0.07}]}, {"quantity": "the polar shift in the film's middle, as a percentage of the crystal's", "methods_and_checks": ["Single points, in VASP unless another code is named, on r²SCAN+rVV10 structures that the learned potential PET-MAD searched, at 0 K with static nuclei. One-shot HSE06 is HSE06's energy and levels on r²SCAN+rVV10's orbitals, without self-consistency. It hasn't been checked against measurements. A search with twice the effort, from another seed, found a lower form, by over 0.02 J/m², in 3 of 34 films with an ending or moved ions that keep their phase. The largest gain was 0.09 J/m², or 8% of their mean surface energy. The records give the forms so found, but a film with no such start may have missed as much."], "members": [{"member": "HfO2", "r²SCAN+rVV10": 80.0}, {"member": "ZrO2", "r²SCAN+rVV10": 81.0}, {"member": "Hf0.5Zr0.5O2", "r²SCAN+rVV10": 79.0}]}]}